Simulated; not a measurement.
{"formula": "AgNbS4", "space_group": "P1", "property": "refractive index and optical absorption", "method": {"name": "r²SCAN by independent particles, moved to HSE06's gap, without excitons, local fields, phonons or spin–orbit coupling", "program": "dft", "known_error": "In our tests on 54 crystals with direct gaps over 1.2 eV, it missed the refractive index measured below the gap by 3% on average, while Abbe numbers were about a quarter too high, and absorption near the edge was often only half the measured."}, "notes": ["The onsets share the error of HSE06's gap. In our tests on nine compounds of Cu with an early transition metal, HSE06 was usually too wide, by 0.3 eV on average, and in two such oxides of Ag it was within 0.25.", "Coordinates of k are in the reciprocal axes of the conventional cell.", "The remaining notes are on the crystal's structure and ground state.", "r²SCAN puts Cu's and Ag's filled d levels too high, so such a compound's gap is typically 0.6 to 1.1 eV too narrow, and can close."], "caution": "The crystal's structure or ground state is in some doubt; see the notes after the results.", "structure": {"cell": {"a": 6.324, "b": 7.173, "c": 7.199, "alpha": 118.23, "beta": 96.92, "gamma": 97.14}, "sites": [["Ag", "1a", 0, 0, 0], ["Ag", "1a", 0.0369, 0.4321, 0.5936], ["Nb", "1a", 0.1982, 0.7359, 0.3118], ["Nb", "1a", 0.7445, 0.7332, 0.3103], ["S", "1a", 0.0212, 0.0507, 0.3675], ["S", "1a", 0.0181, 0.787, 0.625], ["S", "1a", 0.3988, 0.5151, 0.0171], ["S", "1a", 0.4566, 0.8335, 0.1013], ["S", "1a", 0.4838, 0.63, 0.5108], ["S", "1a", 0.5439, 0.9539, 0.6115], ["S", "1a", 0.9048, 0.3979, 0.1443], ["S", "1a", 0.9015, 0.5619, 0.9726]], "relaxed_in": "r²SCAN", "starting_structure": "a calculated one from the Alexandria database"}, "values": {"refractive_index_at_long_wavelengths": 2.74, "electronic_permittivity": 7.55, "refractive_index_at_589_nm": 3.46, "refractive_index_at_589_nm_by_polarisation": {"at 41° from b": 2.96, "at 16° from c": 3.2, "at 12° from a": 4.2}, "birefringence_at_long_wavelengths": 0.385, "birefringence_at_589_nm": 1.246, "abbe_number": null, "onset_of_direct_absorption_at_1_per_μm_eV": 2.0, "onset_above_band_gap_eV": 0.04, "onset_of_direct_absorption_at_10_per_μm_eV": 2.1, "direct_absorption_at_589_nm_per_μm": 11, "efficiency_of_an_ideal_solar_cell_0.5_μm_thick_by_direct_absorption_percent": 22.1}, "ground_state": {"method": "r²SCAN", "program": "dft", "energy_above_hull_meV_per_atom": 71, "magnetic_order": "none"}, "notes_on_the_results": {"notes": ["Every transition is moved up by 0.56 eV, which makes the least direct gap 2.00 eV, as in HSE06. The band gap in HSE06 is 1.97 eV, and without phonons nothing is absorbed between the two.", "The transition across r²SCAN's least direct gap, at a point near k = (−0.53, 0.26, 0.2), is weak: its Kane energy 2|p|²/m is 0.80 eV, as a mean over polarisations. The first transition at that point whose mean Kane energy is 1 eV or more lies 2.44 eV higher. But absorption is strong just above that gap, so the transition across the least direct gap doesn't describe the edge.", "The polarisations' onsets lie close together: their spread, from where one reaches 1 per μm to where all do, is 0.07 eV.", "Up to 9 eV, the mean ε₂, smoothed by 0.1 eV, has peaks of 9.4 at 5.2 eV and 5.3 at 8.7 eV.", "Light of 589 nm lies above the direct gap, so the index there is the real part of a complex one, which we haven't tested and which can change fast with the wavelength. The mean index doesn't rise from 656 nm to 486, where it is 3.18 and 3.06, so it has no Abbe number.", "The mean indices, the absorption, its onsets and the efficiency are from n and k averaged over the three principal polarisations, whose permittivities are the eigenvalues of the complex tensor. The electronic permittivity is the mean of those eigenvalues in the static limit, and so needn't be the mean index squared. At 589 nm the three polarisations have indices of 2.96, 3.25 and 4.19, and coefficients 4πk/λ of 1.4, 2.9 and 28 per μm. The principal polarisations aren't all linear here, so their indices differ from those of linear ones, which give the birefringence. Where the polarisations differ much, a real film or powder can be far from their mean, depending on its grains' size and orientation.", "Sunlight (AM1.5G) offers 15.4 mA/cm² above the band gap of 1.97 eV, of which a film 500 nm thick on a mirror, with no reflection at its front, absorbs 14.4. With only the radiative loss of a perfect absorber with that gap, a film's efficiency would be 22.1%.", "The remaining notes are on the crystal's structure and ground state.", "The crystal's relaxation moved far from the starting structure."]}, "run_times": {"this_property": ["HSE06 single point with band energies (12 atoms, 60 k-points, bands at 13 k-points): 41 s on 16 vCPUs (AMD EPYC).", "r²SCAN single point with independent-particle optics (12 atoms, 64 k-points, 119 bands, k·p interpolation between the k-points): 84 s on 4 vCPUs (AMD EPYC).", "r²SCAN single point with independent-particle optics (12 atoms, 64 k-points, 1 k-point for the optics, 28 empty bands): 45 s on 4 vCPUs (AMD EPYC).", "Together these used 20 vCPU-minutes."]}}